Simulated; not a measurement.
{"formula": "Sr2MgCu2Zn", "space_group": "Ibam", "property": "electric field gradients and quadrupole couplings", "method": {"name": "r²SCAN", "program": "dft", "known_error": "In our tests on 74 crystals, 83 quadrupole couplings of various elements lay typically 10% from the measured ones, and within 25% four times in five, though small ones can be far off."}, "notes": ["The gradients are for atoms at rest. Vzz is the tensor's principal value of largest size. A coupling is the size of eQVzz/h, for the isotope's tabulated quadrupole moment Q (Stone, IAEA, INDC(NDS)-0833, 2021)."], "caution": "Some of these results are doubtful; see the notes after them.", "structure": {"cell": {"a": 6.085, "b": 15.349, "c": 6.377}, "sites": [["Sr", "8j", 0.2455, 0.3336, 0], ["Mg", "4a", 0, 0, 0.25], ["Cu", "8j", 0.2327, 0.5929, 0], ["Zn", "4b", 0.5, 0, 0.25]], "relaxed_in": "r²SCAN", "starting_structure": "a calculated one from the Alexandria database"}, "values": {"sites": {"Sr": {"Vzz_1e21_V_per_m2": 1.9, "asymmetry": 0.77, "isotope": "87Sr", "quadrupole_coupling_size_MHz": 14.0, "highest_NQR_line_MHz": 2.21}, "Mg": {"Vzz_1e21_V_per_m2": 0.64, "asymmetry": 0.29, "isotope": "25Mg", "quadrupole_coupling_size_MHz": 3.08, "highest_NQR_line_MHz": 0.91}, "Cu": {"Vzz_1e21_V_per_m2": 2.1, "asymmetry": 0.0, "Vzz_axis": "at 71° to its shortest bond (to Zn)", "isotope": "63Cu", "quadrupole_coupling_size_MHz": 11.2, "highest_NQR_line_MHz": 5.6}, "Zn": {"Vzz_1e21_V_per_m2": null}}}, "ground_state": {"method": "r²SCAN", "program": "dft", "energy_above_hull_meV_per_atom": 76, "magnetic_order": "none"}, "notes_on_the_results": {"notes": ["In 10²¹ V/m², Vzz comes out as +0.28 (asymmetry 0.53) at Zn. That isn't given as a value, since it changes much with the k-points.", "At Cu, a coarser mesh of k-points changes the gradient by 6%.", "Among the atoms of Cu, Vzz lies along 2 different directions.", "By Löwdin's projections, Cu's d orbitals hold 9.81 electrons, and dxy + dx²−y² − (dxz + dyz)/2 − dz² is 0.00, with z along the axis of Vzz. These counts move charge from anions to cations, so they compare only between sites with like neighbours, and to about 0.03 electron. A positive imbalance makes Vzz more positive, but uneven p orbitals, which aren't counted, often outweigh it.", "At Sr and Mg, a coarser mesh of k-points may change the gradient by up to a quarter, or by 0.04 × 10²¹ V/m² where it is small."]}, "run_times": {"this_property": ["r²SCAN single point with electric field gradients, 2 runs (12 atoms): 17 s (320 k-points) and 22 s (768 k-points) on 16 vCPUs (Intel Xeon).", "r²SCAN single point (12 atoms, 320 k-points): 22 s on 16 vCPUs (Intel Xeon).", "Together these used 16 vCPU-minutes."]}}